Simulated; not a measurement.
{"formula": "K3PO4", "space_group": "Pnma", "property": "dielectric response", "method": {"name": "r²SCAN perturbation theory, at 0 K", "program": "dft", "known_error": "In our tests against measurements, in r²SCAN, electronic permittivities of main-group and closed-shell compounds were typically 4% too high (65 crystals), and static ones under 20 were 4% off (85, mostly measured at room temperature)."}, "notes": ["The indices and the reflectance, at normal incidence, hold well below the gap and above the vibrations, and the polarisability is by Clausius and Mossotti's relation. A single permittivity is a mean over directions, and the single index and the reflectance follow from the mean electronic permittivity. The principal indices are listed lowest first, and the birefringence is their spread.", "Tensors have x along a and y in the plane of a and b, and a Born tensor is that of the atom at its site's listed position, with a row for each direction of the field. An element's sites are numbered in the structure's order.", "The listed frequencies are harmonic, at Γ and transverse, with each degenerate set given once. Stability away from Γ wasn't calculated.", "The remaining notes are on the crystal's structure and ground state.", "The gap in r²SCAN is typically 20 to 30% too narrow, by our tests."], "structure": {"cell": {"a": 11.17, "b": 8.066, "c": 5.95}, "sites": [["K", "4c", 0.0686, 0.25, 0.1349], ["K", "8d", 0.1438, 0.0079, 0.6955], ["P", "4c", 0.385, 0.25, 0.7837], ["O", "4c", 0.2675, 0.25, 0.9227], ["O", "4c", 0.4922, 0.25, 0.9506], ["O", "8d", 0.1096, 0.5922, 0.1359]], "relaxed_in": "r²SCAN", "starting_structure": "a calculated one from the Materials Project"}, "values": {"static_permittivity": 6.29, "electronic_permittivity": 2.32, "ionic_permittivity": 3.97, "refractive_index": 1.52, "principal_refractive_indices": [1.522, 1.523, 1.526], "birefringence": 0.004, "reflectance_below_the_gap": 0.043, "electronic_polarisability_Å3_per_formula_unit": 9.78, "static_permittivity_tensor": [[6.57, 0, 0], [0, 6.34, 0], [0, 0, 5.96]], "electronic_permittivity_tensor": [[2.33, 0, 0], [0, 2.32, 0], [0, 0, 2.32]], "born_charges_e": [{"site": "K1", "mean": 1.2, "tensor": [[1.17, 0, -0.11], [0, 1.22, 0], [-0.05, 0, 1.21]]}, {"site": "K2", "mean": 1.15, "tensor": [[1.19, 0.02, 0.03], [0.02, 1.13, 0.08], [0.02, 0.11, 1.13]]}, {"site": "P", "mean": 2.99, "tensor": [[2.98, 0, -0.05], [0, 3.02, 0], [-0.06, 0, 2.97]]}, {"site": "O1", "mean": -1.65, "tensor": [[-2.13, 0, 0.48], [0, -1.3, 0], [0.5, 0, -1.52]]}, {"site": "O2", "mean": -1.63, "tensor": [[-1.87, 0, -0.53], [0, -1.28, 0], [-0.47, 0, -1.75]]}, {"site": "O3", "mean": -1.6, "tensor": [[-1.26, -0.01, -0.06], [-0.01, -1.96, -0.53], [-0.06, -0.54, -1.58]]}], "infrared_active_frequencies_cm-1": [76, 95, 104, 105, 119, 127, 130, 134, 136, 139, 141, 154, 157, 177, 178, 183, 186, 199, 202, 203, 399, 408, 421, 552, 552, 553, 561, 568, 916, 918, 987, 1000, 1009, 1019, 1031], "permittivity_that_each_adds": [0.04, 0.01, 0.0, 0.21, 0.03, 0.01, 0.52, 0.3, 0.01, 0.19, 0.33, 0.1, 0.16, 0.25, 0.31, 0.06, 0.53, 0.24, 0.28, 0.0, 0.0, 0.0, 0.0, 0.03, 0.03, 0.04, 0.01, 0.01, 0.0, 0.0, 0.08, 0.09, 0.09, 0.01, 0.0], "other_optical_frequencies_cm-1": [62, 70, 76, 79, 80, 94, 96, 99, 100, 105, 105, 112, 114, 115, 118, 125, 126, 136, 139, 139, 140, 145, 145, 148, 151, 152, 161, 168, 168, 169, 175, 180, 184, 185, 192, 203, 228, 402, 406, 407, 411, 413, 552, 556, 557, 558, 558, 562, 568, 917, 917, 991, 1004, 1007, 1017, 1028, 1047, 1050], "highest_polar_longitudinal_frequency_cm-1": 1071}, "measured": ["Measured: refractive index 1.5.", "Measured: static permittivity 7.75 (298 K, at 2 MHz)."], "ground_state": {"method": "r²SCAN", "program": "dft", "energy_above_hull_meV_per_atom": 0, "magnetic_order": "none"}, "notes_on_the_results": {"notes": ["Of the 3.97 that the ions add to the mean permittivity, 0.53 comes from the vibration at 186 cm⁻¹ (kinetic energy 54% K and 36% O), 0.52 from that at 130 cm⁻¹ (76% K and 20% O) and 0.33 from that at 141 cm⁻¹ (76% K and 19% O). The lowest vibration that adds 0.1 or more is at 105 cm⁻¹ (62% O and 36% K), and adds 0.21. The polar vibrations' mean frequency, weighted by what each adds and taken over inverse squares, is 159 cm⁻¹.", "The lowest optical vibration's kinetic energy is 66% K and 34% O, and the highest one's 56% O and 44% P.", "The structure's symmetry forbids piezoelectricity."]}, "run_times": {"this_property": ["r²SCAN DFPT Γ-point phonons, permittivity and Born charges with their ground state (32 atoms, 16 k-points, further k-points of its own for the field's response): 51 s on 16 vCPUs (AMD EPYC)."]}}